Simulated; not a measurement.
{"formula": "Nb3Au", "space_group": "Pm-3n", "property": "relaxed structure and ground state", "method": {"name": "BLYP", "program": "dft", "in_general": "The crystal is relaxed with density functional theory in a plane-wave PAW code, using BLYP, a GGA functional, with spin. DFT starts from a learned potential's guess (PET-MAD or PET-OMat) where that lies near the starting structure, and from the starting structure too where the guess goes far. A few collinear magnetic orders are tried wherever a moment survives, and the relaxation keeps the starting symmetry unless such an order lowers it. All this is at 0 K, for perfectly ordered crystals, without zero-point energy, spin–orbit coupling, a Hubbard U or long-range dispersion forces."}, "values": {"volume_Å3_per_atom": 18.75, "density_g_per_cm3": 10.53, "formation_energy_eV_per_atom": -0.085, "band_gap_eV": 0.0, "magnetic_order": "none"}, "structure": {"cell": {"a": 5.313}, "sites": [["Nb", "6c", 0.25, 0, 0.5], ["Au", "2a", 0, 0, 0]], "relaxed_in": "BLYP", "starting_structure": "a measured one from the Crystallography Open Database", "before_relaxation": {"space_group": "Pm-3n", "cell": {"a": 5.208}, "sites": [["Nb", "6c", 0.25, 0, 0.5], ["Au", "2a", 0, 0, 0]]}}, "measured": ["Measured at an unlisted temperature: a = 5.208 Å (Flükiger et al., Physics Letters A, 1969; COD 1510254). The relaxed volume is 6.2% larger."], "notes_on_the_results": {"notes": ["Relaxed Nb₃Au: space group Pm-3n, 8 atoms in the primitive cell, 18.75 Å³ per atom, 10.53 g/cm³", "Neighbours: Nb has 10 Nb (2 at 2.66 and 8 at 3.25 Å) and 4 Au at 2.97 Å. Au has 12 Nb at 2.97 Å [icosahedron].", "Formation energy: −0.085 eV per atom, from bcc Nb (space group Im-3m) and fcc Au (space group Fm-3m).", "Magnetism: no moments. No lower state came from starting with parallel or opposed spins.", "Band gap (BLYP): none, so it is a metal. The density of states at the Fermi level, averaged over about 0.1 eV, is 1.84 per eV per atom."]}, "run_times": {"this_calculation": ["BLYP single point, 11 runs: from 4 s (8 atoms, 256 k-points, light settings) to 32 s (16 atoms, 128 k-points, spin-polarised, light settings) on 4 vCPUs, summing to 2.5 min.", "BLYP relaxation (8 atoms, 256 k-points, 6 steps): 9 s on 4 vCPUs (Intel Xeon).", "BLYP single point with band energies (8 atoms, 500 k-points, bands at 68 k-points): 12 s on 4 vCPUs (Intel Xeon).", "Together these used 11 vCPU-minutes."]}}